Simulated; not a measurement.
{"formula": "Cs3PuSb2Te6", "space_group": "C2/m", "property": "orbital make-up of the electronic states", "method": {"name": "r²SCAN+rVV10, with Löwdin's projections of the states", "program": "our DFT code", "known_error": "In our tests on 61 crystals, our DFT code and VASP agreed within 0.05 eV on a centre and 1 point on a share nine times in ten, but another choice of orbitals often changes a share by 10 to 60% of itself, and typically moves a centre by 0.1 eV, or by 0.3 for an early metal's d and 0.7 for a metal's p."}, "notes": ["Our DFT code projects the states on free atoms' orbitals, made orthogonal by Löwdin's method, and our own script averages over energy, so counts and shares are approximate.", "A shell's centre is the mean energy of the middle 80% of its filled states, over all its element's atoms, and its marks are the means around their 10% and 90% points. Its count includes its share of the bonds, so a formally empty shell has one too.", "Energies are from the valence-band top, and states are counted down to −12 eV, or −17 for Cs 5p, Pu 6d, Sb 5s, Sb 5p, Te 5s and Te 5p. A shell may have gaps between its marks, so its centre is a mean and needn't be a level. Weight in a distant band can pull a mark far out, and the centre too.", "In reality the 5f states of Pu are much changed by spin–orbit coupling and by correlation, which are left out, so their figures are only a rough guide.", "The shares of the highest filled and the lowest empty state are means over any states that are degenerate with them. Those within 0.3 eV can differ, since a flatter band nearby can outweigh that state.", "The rest of the states lies in shells that aren't named, such as most elements' outer s, or in no orbital, as between the atoms. Most metals' empty p shells aren't projected on, so their neighbours' counts and shares take in part of that weight.", "The empty d shell of Cs isn't projected on, so the other atoms' shares take in part of that weight.", "The d shell of Pu is wide enough to take in part of the neighbours' states, so its weight in the filled states can be too high.", "These states are calculated without spin–orbit coupling, which would split Cs 5p, Sb 5p and Te 5p.", "The remaining notes are on the crystal's structure and ground state.", "A partly filled 5f shell has several states in r²SCAN, and a calculation can end in one that is up to 0.1 eV per atom above the lowest, with another gap and another ranking of the magnetic orders.", "With moments on an open 5f shell, the gap in r²SCAN+rVV10 was typically one to two thirds of HSE06's in our tests, both without spin–orbit coupling, which may narrow them.", "r²SCAN+rVV10 can choose the wrong magnetic order, or give one to a crystal that really has none."], "caution": "The crystal's structure or ground state is in some doubt; see the notes after the results.", "structure": {"cell": {"a": 7.889, "b": 13.661, "c": 9.211, "beta": 106.51}, "sites": [["Cs", "2a", 0, 0, 0], ["Cs", "4g", 0, 0.3357, 0], ["Pu", "2d", 0, 0.5, 0.5], ["Sb", "4h", 0, 0.1667, 0.5], ["Te", "4i", 0.2235, 0, 0.689], ["Te", "8j", 0.2335, 0.3302, 0.6912]], "relaxed_in": "r²SCAN+rVV10", "starting_structure": "a calculated one from the Alexandria database"}, "values": {"filled_shells": {"Cs 5p": {"electrons_per_atom": 6.0, "centre_eV": -8.99, "lower_mark_eV": -9.4, "upper_mark_eV": -8.7}, "Pu 6d": {"electrons_per_atom": 2.1, "centre_eV": null, "lower_mark_eV": null, "upper_mark_eV": -0.7}, "Pu 5f": {"electrons_per_atom": 5.3, "centre_eV": -0.54, "lower_mark_eV": -1.4, "upper_mark_eV": 0.0}, "Sb 5s": {"electrons_per_atom": 2.0, "centre_eV": -8.3, "lower_mark_eV": -11.6, "upper_mark_eV": -1.0}, "Sb 5p": {"electrons_per_atom": 2.6, "centre_eV": null, "lower_mark_eV": null, "upper_mark_eV": -2.2}, "Te 5s": {"electrons_per_atom": 1.8, "centre_eV": -10.37, "lower_mark_eV": -11.4, "upper_mark_eV": -7.8}, "Te 5p": {"electrons_per_atom": 4.6, "centre_eV": -1.75, "lower_mark_eV": -3.9, "upper_mark_eV": -0.6}}, "shares_within_0.3_eV_of_the_valence_band_top_percent": {"Pu 5f": 64, "Te 5p": 29, "Sb 5s": 3, "Pu 6d": 1, "Sb 5p": 1, "the rest": 2}, "shares_within_0.3_eV_of_the_conduction_band_bottom_percent": {"Pu 5f": 86, "Te 5p": 10, "Sb 5p": 2, "the rest": 2}, "shares_of_the_highest_filled_state_percent": {"Pu 5f": 92, "Te 5p": 7, "Sb 5s": 1, "the rest": 1}, "shares_of_the_lowest_empty_state_percent": {"Pu 5f": 87, "Te 5p": 9, "Sb 5p": 1, "the rest": 2}}, "ground_state": {"method": "r²SCAN+rVV10", "program": "our DFT code", "energy_above_hull_meV_per_atom": 19, "magnetic_order": "antiferromagnetic"}, "notes_on_the_results": {"notes": ["Part of Pu 6d lies far down, among the s bands, which pull its lower mark down to −10.7 eV, and can pull its centre too, which comes out at −3.44 eV, so neither is given as a value.", "Part of Sb 5p lies far down, among the s bands, which pull its lower mark down to −8.4 eV, and can pull its centre too, which comes out at −3.49 eV, so neither is given as a value.", "The highest energy at which Cs 5p holds most of the states is −8.67 eV, with no empty range between that and the next filled states.", "The remaining notes are on the crystal's structure and ground state.", "The ground state's moments on plutonium are the spins alone, without the orbital moments that spin–orbit coupling brings. The real moments on plutonium, and their order, may be quite different, or they may vanish."]}, "run_times": {"this_property": ["Our DFT code, r²SCAN+rVV10 single point with density of states, with its SCF unconverged (24 atoms, 48 k-points, 245-point k-mesh for the density of states, spin-polarised): 4.6 min on 16 vCPUs (AMD EPYC).", "Our DFT code, r²SCAN+rVV10 single point with density of states (24 atoms, 48 k-points, 245-point k-mesh for the density of states, spin-polarised): 7.8 min on 32 vCPUs (AMD EPYC).", "Together these used 5.4 vCPU-hours."]}}